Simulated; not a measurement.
{"formula": "Ca2RuN2", "space_group": "C2/m", "property": "orbital make-up of the electronic states", "method": {"name": "r²SCAN, with Löwdin's projections of the states", "program": "our DFT code", "known_error": "In our tests on 61 crystals, our DFT code and VASP agreed within 0.05 eV on a centre and 1 point on a share nine times in ten, but another choice of orbitals often changes a share by 10 to 60% of itself, and typically moves a centre by 0.1 eV, or by 0.3 for an early metal's d and 0.7 for a metal's p."}, "notes": ["Our DFT code projects the states on free atoms' orbitals, made orthogonal by Löwdin's method, and our own script averages over energy, so counts and shares are approximate.", "A shell's centre is the mean energy of the middle 80% of its filled states, over all its element's atoms, and its marks are the means around their 10% and 90% points. Its count includes its share of the bonds, so a formally empty shell has one too.", "What a shell has below the lowest energy that is counted, as in the 2s bands of N, O and F, is left out, so its count can be short.", "Energies are from the Fermi level, and states are counted down to −12 eV. A shell may have gaps between its marks, so its centre is a mean and needn't be a level. Weight in a distant band can pull a mark far out, and the centre too.", "Densities of states are of both spins, and are converged to about 5%, except beside narrow peaks and in dips. Those at the Fermi level are averaged over about 0.1 eV, so beside a steep edge they take in its tail.", "The rest of the states lies in shells that aren't named, such as most elements' outer s, or in no orbital, as between the atoms. Most metals' empty p shells aren't projected on, so their neighbours' counts and shares take in part of that weight.", "The empty d shell of Ca is projected on for the shares, and not for the counts.", "The d shell of Ca is wide enough to take in part of the neighbours' states, so its weight at the Fermi level can be too high.", "The remaining notes are on the crystal's structure and ground state.", "r²SCAN can give a metal moments that are too large, or that the real one lacks, and can choose the wrong order."], "caution": "The crystal's structure or ground state is in some doubt; see the notes after the results.", "structure": {"cell": {"a": 10.937, "b": 4.949, "c": 6.662, "beta": 118.84}, "sites": [["Ca", "4i", 0.0299, 0, 0.2677], ["Ca", "4i", 0.3211, 0, 0.8886], ["Ru", "4i", 0.3657, 0, 0.3752], ["N", "4i", 0.1833, 0, 0.1114], ["N", "4i", 0.4882, 0, 0.7175]], "relaxed_in": "r²SCAN", "starting_structure": "a calculated one from the Alexandria database"}, "values": {"filled_shells": {"Ru 4d": {"electrons_per_atom": 6.8, "centre_eV": -3.23, "lower_mark_eV": -5.8, "upper_mark_eV": -0.9}, "N 2p": {"electrons_per_atom": 4.4, "centre_eV": -3.92, "lower_mark_eV": -5.8, "upper_mark_eV": -1.6}}, "states_at_the_fermi_level_per_eV_per_atom": 0.38, "mean_states_per_eV_per_atom_in_ranges_from_the_fermi_level": {"−1.5 to 0 eV": 0.4, "−0.3 to 0 eV": 0.26, "0 to 0.3 eV": 0.42, "0 to 1.5 eV": 0.45}, "shares_at_the_fermi_level_percent": {"Ru 4d": 40, "N 2p": 30, "Ca 3d": 23, "the rest": 8}, "states_at_the_fermi_level_per_eV_per_atom_of_its_element": {"Ca 3d": 0.22, "Ru 4d": 0.76, "N 2p": 0.28}}, "ground_state": {"method": "r²SCAN", "program": "our DFT code", "energy_above_hull_meV_per_atom": 84, "magnetic_order": "antiferromagnetic"}, "notes_on_the_results": {"notes": ["Within 1.5 eV of the Fermi level the density of states, per eV and atom and averaged over about 0.1 eV, is highest (0.67) at −1.35 eV. It stays above half of that from −1.53 to −0.83 eV, which reaches beyond those 1.5 eV. Within 1.5 eV of the Fermi level it is lowest (0.23) at −0.20 eV.", "The remaining notes are on the crystal's structure and ground state.", "The ground state leaves out spin–orbit coupling, which is strong on Ru, and can change or remove the moments, and with them the order and any gap."]}, "run_times": {"this_property": ["Our DFT code, r²SCAN single point with density of states, 2 runs (20 atoms, 168 k-points, 910-point k-mesh for the density of states, spin-polarised): 61 to 81 s each on 16 vCPUs (AMD EPYC).", "Of these, the runs added for the analysis of the shells (methods run: r²SCAN) used 16 vCPU-minutes.", "Of these, the runs added for the analysis of the Fermi level (methods run: r²SCAN) used 22 vCPU-minutes.", "A calculation may also rest on runs that weren't added for it."]}}